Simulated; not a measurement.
{"formula": "Pt2AgB2", "space_group": "I4/mmm", "property": "plasma frequency and Fermi velocity", "method": {"name": "r²SCAN", "program": "The DFT code and BoltzTraP2 26.3.1", "known_error": "In our tests on 28 metals, its plasma frequencies missed the measured ones by 13% in the median and were mostly too high, most of all in the magnets Fe and FeSn, at 1.7 and 2.6 times the measured."}, "notes": ["BoltzTraP2 interpolated the bands from 264 irreducible k-points. The sums over the Fermi surface are at 300 K, without spin–orbit coupling. The plasma frequency is Drude's, unscreened. All electrons are taken to have one mean free path λ, which isn't calculated. Correlations that make electrons heavier are left out."], "structure": {"cell": {"a": 3.185, "c": 12.568}, "sites": [["Pt", "4e", 0, 0, 0.362], ["Ag", "2a", 0, 0, 0], ["B", "4d", 0, 0.5, 0.25]], "relaxed_in": "r²SCAN", "starting_structure": "a calculated one from the Alexandria database"}, "values": {"plasma_frequency_eV": 5.92, "rms_fermi_velocity_1e5_m_per_s": 8.46, "resistivity_times_mean_free_path_1e-16_ohm_m2": 12.5, "lowest_plasma_frequency_eV": 3.97, "highest_plasma_frequency_eV": 6.69, "resistivity_times_mean_free_path_along_best_axis_1e-16_ohm_m2": 9.93, "resistivity_times_mean_free_path_along_worst_axis_1e-16_ohm_m2": 26.1}, "ground_state": {"method": "r²SCAN", "program": "dft", "energy_above_hull_meV_per_atom": 62, "magnetic_order": "none"}, "notes_on_the_results": {"notes": ["The plasma frequency is 6.69 eV in the ab plane and 3.97 along c, with a root mean square of 5.92. On their own k-mesh, these sums have 0.24 states per eV and atom at the Fermi level.", "The resistivity times λ is 9.93 × 10⁻¹⁶ Ω m² in the ab plane and 26.1 along c, with a harmonic mean of 12.5."]}, "run_times": {"this_property": ["r²SCAN single point with band energies, 3 runs (5 atoms, 800 k-points): from 12 s (bands at 108 k-points) to 16 s (bands at 320 k-points) on 4 vCPUs (AMD EPYC), summing to 43 s.", "BoltzTraP2, band interpolation and Boltzmann transport, 2 runs (5 atoms, 2 bands): 6 s (108 irreducible k-points) and 6 s (264 irreducible k-points) on 4 vCPUs (AMD EPYC).", "Together these used 3.7 vCPU-minutes."]}}